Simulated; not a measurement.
{"formula": "Ac2CoFeO6", "space_group": "P4/mmm", "property": "magnetocrystalline anisotropy and orbital moments", "method": {"name": "r²SCAN with spin–orbit coupling, by second variation with a local stand-in for r²SCAN's exchange–correlation kernel in the spins' response", "program": "dft", "known_error": "Our tests hardly cover such a crystal, and so don't give its error."}, "notes": ["These values belong to the calculated collinear order, which may well not be the real one, and another order would have others.", "In the calculated order, spins are opposed in all of the Fe–Fe pairs at 3.94 Å and in none at 5.54 Å. The real crystal's pattern can be another.", "Orbital moments are means over a site's atoms, within atomic spheres, in second variation, and positive where parallel to the atom's spin.", "With so heavy an element, second variation can be a third off a self-consistent result.", "The finest k-mesh has 600 points, with 137 empty bands and a smearing of 0.05 eV.", "The anisotropy is for 0 K, and includes the dipolar energy. We haven't tested the orbital moments against measurements.", "An element's sites are numbered as they come in the structure.", "The remaining notes are on the crystal's structure and ground state.", "In our tests on oxides, the gap in r²SCAN with a U missed measured ones by 0.5 eV on average, and was about as often too wide as too narrow.", "r²SCAN+U can choose the wrong magnetic order, or give one to a crystal that really has none."], "caution": "Some of these results are doubtful; see the notes after them.", "structure": {"cell": {"a": 5.541, "c": 3.939}, "sites": [["Co", "1a", 0, 0, 0], ["Fe", "1c", 0.5, 0.5, 0], ["Ac", "2e", 0, 0.5, 0.5], ["O", "1b", 0, 0, 0.5], ["O", "1d", 0.5, 0.5, 0.5], ["O", "4j", 0.2457, 0.2457, 0]], "relaxed_in": "r²SCAN+U (U = 2.3 eV on Co and 2.5 eV on Fe)", "starting_structure": "a calculated one from the Alexandria database"}, "values": {"anisotropy_constant_MJ_per_m3": 0.046, "anisotropy_energy_meV_per_magnetic_atom": 0.035, "easy_axis": "[−0.06 0 1]", "direction_is_clear_of_the_known_error": false, "orbital_moments_μB": {"spins along [−0.06 0 1]": {"Co": 0.015, "Fe": 0.023}, "spins along b": {"Co": 0.01, "Fe": 0.022}}}, "ground_state": {"method": "r²SCAN+U", "program": "dft", "energy_above_hull_meV_per_atom": 8, "magnetic_order": "antiferromagnetic"}, "notes_on_the_results": {"notes": ["These values may be far off, even in sign, since it is an insulator whose Co has 3 of one spin's d orbitals, and 3 of the other's, over 80% full.", "Spin–orbit coupling is added to the collinear state by second variation. In r²SCAN the spin moments within atomic spheres are Co ±0.26, Fe ±3.74, O3 ±0.09 μB. This calculation leaves out the U, so its moments and gap differ from the ground state's. Without spin–orbit coupling, and on a rough k-mesh, the gap is about 0.7 eV.", "The easiest direction comes out as [−0.06 0 1]. Spins along b cost 0.0347 meV per magnetic atom more, and along [1 0 0.11], the hardest, 0.0349. The barrier between the first two is K = 0.046 MJ/m³, to within about 0.003 from the k-points and their smearing. K is less than semilocal functionals usually miss by in an insulator, so which direction is easier isn't settled. The order has less symmetry than the crystal, and these directions are for one of its domains.", "In meV per magnetic atom, the energy along b less that along [−0.06 0 1] is made of +0.125 from spin–orbit coupling in second variation and −0.091 from the dipolar fields of every atom's moment, an anion's too (without a sample's shape). Half the change in each element's spin–orbit energy is Co +0.055, Fe +0.109, Ac −0.026, O −0.007. That splits what two elements cause together equally between them, and would add up to the first part if second order were exact.", "The remaining notes are on the crystal's structure and ground state.", "The crystal lies 8 meV per atom above another structure of this formula, one from our own calculations in space group C2/m."]}, "run_times": {"this_property": ["r²SCAN single point with force-theorem magnetic anisotropy, 3 runs (20 atoms, spin-polarised): from 31 s (75 k-points) to 4.8 min (75 k-points, 600-point k-mesh for the non-self-consistent bands) on 16 vCPUs, summing to 6.1 min.", "pymatgen, Ewald sums of magnetic dipoles: 1 s on 4 vCPUs (AMD EPYC).", "Together these used 98 vCPU-minutes."]}}